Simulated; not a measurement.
{"formula": "CaVF4", "space_group": "I4_1md", "property": "electric field gradients and quadrupole couplings", "method": {"name": "r²SCAN+U (U = 1 eV on V)", "program": "dft", "known_error": "In our tests on 74 crystals, none a known magnet or with a U, 83 quadrupole couplings lay typically 10% from the measured ones, but small ones can be far off, and in four salts with nearly degenerate d orbitals Fe's Mössbauer splittings were mostly 1.6 to 3 times too large."}, "notes": ["The gradients are for atoms at rest. Vzz is the tensor's principal value of largest size. A coupling is the size of eQVzz/h, for the isotope's tabulated quadrupole moment Q (Stone, IAEA, INDC(NDS)-0833, 2021). A site's number counts its element's sites in the structure's order.", "The gradients are those of the magnetic state, whose order, uneven filling of the orbitals or slight distortion can give a site a gradient or an asymmetry that the structure's symmetry forbids. Where it makes a site's atoms differ, the largest is given. An NQR line leaves out the hyperfine field of that order, which would split it.", "The remaining notes are on the crystal's structure and ground state.", "In our tests on five chlorides and bromides, the gap in r²SCAN with a U was up to 1.5 eV too narrow. We have tested no fluoride, whose gap may be several eV too narrow.", "r²SCAN+U can choose the wrong magnetic order, or give one to a crystal that really has none."], "caution": "The crystal's structure or ground state is in some doubt; see the notes after the results.", "values": {"sites": {"Ca": {"Vzz_1e21_V_per_m2": 3.52, "asymmetry": 0.03, "isotope": "43Ca", "quadrupole_coupling_size_MHz": 3.47, "highest_NQR_line_MHz": 0.744}, "V": {"Vzz_1e21_V_per_m2": -0.71, "asymmetry": 0.1, "Vzz_axis": "along c", "isotope": "51V", "quadrupole_coupling_size_MHz": 0.89, "highest_NQR_line_MHz": 0.191}, "F1": {"Vzz_1e21_V_per_m2": 4.32, "asymmetry": 0.54}, "F2": {"Vzz_1e21_V_per_m2": 5.7, "asymmetry": 0.66}}}, "structure": {"cell": {"a": 7.058, "c": 6.789}, "sites": [["Ca", "4a", 0, 0, 0], ["V", "4a", 0, 0, 0.4988], ["F", "8b", 0, 0.1893, 0.2655], ["F", "8b", 0, 0.1988, 0.736]], "relaxed_in": "r²SCAN+U (U = 1 eV on V)", "starting_structure": "a calculated one from the Alexandria database"}, "ground_state": {"method": "r²SCAN+U", "program": "dft", "energy_above_hull_meV_per_atom": 55, "magnetic_order": "ferromagnetic", "kind_of_order_is_decided_in_this_method": false}, "notes_on_the_results": {"notes": ["By Löwdin's projections, V's d orbitals hold 3.46 electrons, and dxy + dx²−y² − (dxz + dyz)/2 − dz² is +0.05, with z along the axis of Vzz. These counts move charge from anions to cations, so they compare only between sites with like neighbours, and to about 0.03 electron. A positive imbalance makes Vzz more positive, but uneven p orbitals, which aren't counted, often outweigh it.", "The remaining notes are on the crystal's structure and ground state.", "The crystal's relaxation began in space group Fdd2 with 12 atoms in the primitive cell, and ended within 0.03 Å of the higher symmetry of space group I4_1md.", "The magnetic order is undecided, since the lowest states are too close to rank with confidence.", "The gap depends on the order: in r²SCAN+U and on the same k-points, another state, with opposed spins and no net moment, has a gap that is 0.20 eV wider."]}, "run_times": {"this_property": ["r²SCAN+U single point with electric field gradients (12 atoms, 6×6×6 k-mesh, spin-polarised): 68 s on 4 vCPUs (AMD EPYC).", "r²SCAN+U single point (12 atoms, 6×6×6 k-mesh, spin-polarised): 76 s on 4 vCPUs (AMD EPYC).", "Together these used 9.6 vCPU-minutes."]}}